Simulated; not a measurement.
{"formula": "CaZnGeO4", "space_group": "Cmcm", "property": "relaxed structure and formation energy", "method": {"name": "r²SCAN", "program": "dft", "known_error": "On oxides and halides in our tests, it missed measured formation enthalpies by 0.07 eV per atom and volumes by 1% on average. Its competing phases and elements may have used any of our builds. Put on one zero, their energies agreed within 0.13 meV per atom in nine of ten, but about one magnetic run in fifty ended in another state."}, "notes": ["A learned potential took the relaxation's first steps, and DFT finished it. No distortion of lower symmetry was looked for, except any that an order of spins or orbitals brings, so the crystal may be unstable against one.", "The hull is built from a list of measured and predicted phases of these elements, in the same method. Most of those were relaxed by a learned potential and then loosely by DFT, which in a few left the potential's cell as it was.", "A label such as O1 counts that element's sites, in the structure's order.", "The formation energy is relative to fcc Ca, hcp Zn, diamond Ge and O₂ molecules.", "Our list of phases has no other structure of this formula, so none was compared.", "The gap in r²SCAN is typically 20 to 30% too narrow, by our tests."], "structure": {"cell": {"a": 6.075, "b": 9.252, "c": 6.37}, "sites": [["Ca", "4a", 0, 0, 0], ["Zn", "4c", 0, 0.3435, 0.25], ["Ge", "4c", 0, 0.6414, 0.25], ["O", "8f", 0, 0.2516, 0.5232], ["O", "8g", 0.2205, 0.5146, 0.25]], "relaxed_in": "r²SCAN", "before_relaxation": {"source": "a calculated one from the Alexandria database", "space_group": "Cmcm", "cell": {"a": 6.145, "b": 9.389, "c": 6.446}, "sites": [["Ca", "4a", 0, 0, 0], ["Zn", "4c", 0, 0.3445, 0.25], ["Ge", "4c", 0, 0.6417, 0.25], ["O", "8f", 0, 0.2508, 0.5237], ["O", "8g", 0.2213, 0.5154, 0.25]]}}, "values": {"formation_energy_eV_per_atom": -2.242, "energy_above_hull_meV_per_atom": 36, "cohesive_energy_eV_per_atom": 4.93, "band_gap_eV": 3.03, "gap_is_direct": true, "least_direct_gap_eV": 3.03, "density_g_per_cm3": 4.49, "volume_Å3_per_atom": 12.79, "magnetic_order": "none", "dimensions_of_bonding": 3, "is_polar": false, "nearest_neighbours_Å": {"Ge–O": 1.75, "Zn–O": 1.94, "Ca–O": 2.33}, "neighbours": {"Ca": "6 O at 2.33 Å [CaO₆ octahedron, angles 87 to 93°]", "Zn": "4 O (2 at 1.94 and 2 at 2.07 Å) [ZnO₄, with angles of 80, 110 and 128°]", "Ge": "4 O (2 at 1.75 and 2 at 1.78 Å) [GeO₄ tetrahedron, angles 98 to 112°]", "O1": "1 Ge at 1.75 Å, 1 Zn at 1.94 Å (Ge–O–Zn 120°) and 1 Ca at 2.33 Å", "O2": "1 Ge at 1.78 Å, 1 Zn at 2.07 Å (Ge–O–Zn 91°) and 2 Ca at 2.33 Å"}, "shortest_distances_of_other_pairs_Å": {"Zn–Ge": 2.76, "Ca–Ca": 3.19, "Ca–Zn": 3.56, "Ca–Ge": 3.67}, "lowest_mixture_of_other_formulas": [{"formula": "CaGeO3", "space_group": "I4_1/a", "share_of_atoms": 0.714, "formation_energy_eV_per_atom": -2.536, "structure_is_from": "the Materials Project"}, {"formula": "ZnO", "space_group": "P6_3mc", "share_of_atoms": 0.286, "formation_energy_eV_per_atom": -1.636, "structure_is_from": "the Materials Project"}], "energy_above_that_mixture_meV_per_atom": 36}, "notes_on_the_results": {"notes": ["Through its 6 O, Ca shares edges with 2 Ca, and corners with 6 Zn and 6 Ge. Through its 4 O, Zn shares an edge with 1 Ge, and corners with 6 Ca and 2 Ge. Through its 4 O, Ge shares an edge with 1 Zn, and corners with 6 Ca and 2 Zn.", "No moments survive from a start with parallel spins.", "The band gap is direct, at Γ."]}, "run_times": {"relaxation_and_ground_state": ["The learned potential PET-MAD, first guess at the structure, which DFT may not use (14 atoms): 13 s on 4 vCPUs (AMD EPYC).", "r²SCAN single point, 2 runs (14 atoms): 11 s (48 k-points, spin-polarised) and 13 s (192 k-points) on 4 vCPUs (AMD EPYC).", "r²SCAN relaxation (14 atoms, 48 k-points, 5 steps): 10 s on 4 vCPUs (AMD EPYC).", "r²SCAN single point with band energies, 2 runs (14 atoms, 48 k-points): 7 s (bands at 4 k-points) and 14 s (bands at 76 k-points) on 4 vCPUs (AMD EPYC).", "Together these used 4.5 vCPU-minutes."]}}